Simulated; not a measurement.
{"series": "a molecule that takes the H off one passivated site (at H113, a dangling bond on Si, backed by three O) in a stack of SiO₂ on strained Si₀.₅Ge₀.₅(001), by the molecule", "what_changes": "the molecule", "about": "These values are gathered from the members' own records, and the series may have further members that aren't given here. A pair of members is compared in the methods that have both. The methods disagree on it if two put it in opposite orders, each by more than any stated margin, and it's otherwise too close to tell if one is within that margin. Signs are counted likewise. A percentage is null where the mean size is within the margin. Agreement between methods doesn't show that they're right.", "quantities": [{"quantity": "the barrier from the start, in eV", "methods_and_checks": [{"for": ["HCl", "HF"], "about": "Plane-wave PAW DFT, with waves that fade out about a cutoff of 510 eV and end at 561, the one k-point (¼, ¼, ¼) and 0.01 eV of Gaussian smearing. A learned potential proposed each route, and r²SCAN and HSE06 each relaxed its ends and its elastic band, unless a member's note says otherwise. The other hybrids are single points on HSE06's path, and the other functionals on r²SCAN's. Each member has its own lowest route, so the partner atoms can differ, as well as what the series changes. A route has a start and an end. Each is this route's own local minimum, with the reactants or the products side by side, and their lowest form can lie well under it. A site alone was relaxed once from the clean stack's structure, with no search for lower forms. Against 10 measured activation energies of H₂'s reaction with dangling bonds and of the H's loss, with zero-point terms, HSE06 was 0.35 eV off on average (16% of their size). That missed our marks, but beat predicting no change between like cases. The others' mean misses were: HISS 0.36 eV (17%), r²SCAN 0.39 eV (18%). At the Si and Ge of a channel, its barriers counted from H₂ in the gas were on average 0.33 eV too low (21%), and its energies to free an H atom 0.48 eV too high (18%). Some of the measured barriers count from H₂ dissolved in the oxide, which could move that first error by 0.1 eV (6%) either way. Those are all in Si, SiGe, SiC or SiO₂, and no other material's, passivant's or step's energy was checked. On SiO₂ on strained Si₀.₅Ge₀.₅(001): The disorder of so small a cell leaves a built-in field of about 0.5 V/nm in the film, in HSE06, which shifts its levels with depth."}, {"for": ["H₂", "H₂O", "NH₃"], "about": "Plane-wave PAW DFT, with waves that fade out about a cutoff of 510 eV and end at 561, the one k-point (¼, ¼, ¼) and 0.01 eV of Gaussian smearing. A learned potential proposed each route, and r²SCAN and HSE06 each relaxed its ends and its elastic band, unless a member's note says otherwise. The other hybrids are single points on HSE06's path, and the other functionals on r²SCAN's. Each member has its own lowest route, so the partner atoms can differ, as well as what the series changes. A route has a start and an end. Each is this route's own local minimum, with the reactants or the products side by side, and their lowest form can lie well under it. Against 10 measured activation energies of H₂'s reaction with dangling bonds and of the H's loss, with zero-point terms, HSE06 was 0.35 eV off on average (16% of their size). That missed our marks, but beat predicting no change between like cases. The others' mean misses were: HISS 0.36 eV (17%), r²SCAN 0.39 eV (18%). At the Si and Ge of a channel, its barriers counted from H₂ in the gas were on average 0.33 eV too low (21%), and its energies to free an H atom 0.48 eV too high (18%). Some of the measured barriers count from H₂ dissolved in the oxide, which could move that first error by 0.1 eV (6%) either way. Those are all in Si, SiGe, SiC or SiO₂, and no other material's, passivant's or step's energy was checked. On SiO₂ on strained Si₀.₅Ge₀.₅(001): The disorder of so small a cell leaves a built-in field of about 0.5 V/nm in the film, in HSE06, which shifts its levels with depth."}], "members": [{"member": "HCl", "note": "In r²SCAN another route's end, with the products placed otherwise, lies 0.11 eV under this one's, so the barrier from there is that much higher.", "HSE06": 1.66, "HISS": 1.85, "r²SCAN": 1.57, "r²SCAN+rVV10": 1.57, "RPBE": 1.46}, {"member": "HF", "note": "In r²SCAN another route's start, with the reactants placed otherwise, lies 0.44 eV under this one's, so the barrier from there is that much higher.", "HSE06": 1.19, "HISS": 1.29, "r²SCAN": 1.16, "r²SCAN+rVV10": 1.17, "RPBE": 1.06}, {"member": "H₂", "note": "In HSE06 and r²SCAN the program warned that an end may lie above its minimum, which would make the barrier from it too low. In r²SCAN the path dips at least 0.06 eV under its end on that side of the top, so the barrier from that dip is higher.", "HSE06": 2.34, "HISS": 2.52, "r²SCAN": 2.34, "r²SCAN+rVV10": 2.34, "RPBE": 2.18}, {"member": "H₂O", "note": "In HSE06 and r²SCAN the program warned that an end may lie above its minimum, which would make the barrier from it too low. In r²SCAN another route's end, with the products placed otherwise, lies 0.13 eV under this one's, so the barrier from there is that much higher.", "HSE06": 1.55, "HISS": 1.7, "r²SCAN": 1.51, "r²SCAN+rVV10": 1.5, "RPBE": 1.4}, {"member": "NH₃", "note": "In HSE06 the program warned that an end may lie above its minimum, which would make the barrier from it too low. In r²SCAN another route's start, with the reactants placed otherwise, lies 0.14 eV under this one's, so the barrier from there is that much higher. In r²SCAN another route's end, with the products placed otherwise, lies 0.14 eV under this one's, so the barrier from there is that much higher.", "HSE06": 1.39, "HISS": 1.57, "r²SCAN": 1.39, "r²SCAN+rVV10": 1.38, "RPBE": 1.18}], "agreement": {"margin": 0.05, "all methods": {"on_each_member's_sign": {"agree": 5, "disagree": 0}, "on_each_pair's_order": {"agree": 10, "disagree": 0}}, "HISS against HSE06": {"on_each_member's_sign": {"agree": 5, "disagree": 0}, "on_each_pair's_order": {"agree": 10, "disagree": 0}, "mean_difference": 0.16, "mean_absolute_difference_as_percent_of_the_mean_size": 9.8, "mean_absolute_difference_in_changes_between_members_as_percent_of_their_mean_size": 8.2}, "r²SCAN against HSE06": {"on_each_member's_sign": {"agree": 5, "disagree": 0}, "on_each_pair's_order": {"agree": 10, "disagree": 0}, "mean_difference": -0.032, "mean_absolute_difference_as_percent_of_the_mean_size": 2.0, "mean_absolute_difference_in_changes_between_members_as_percent_of_their_mean_size": 8.6}, "r²SCAN+rVV10 against HSE06": {"on_each_member's_sign": {"agree": 5, "disagree": 0}, "on_each_pair's_order": {"agree": 10, "disagree": 0}, "mean_difference": -0.034, "mean_absolute_difference_as_percent_of_the_mean_size": 2.1, "mean_absolute_difference_in_changes_between_members_as_percent_of_their_mean_size": 8.6}, "RPBE against HSE06": {"on_each_member's_sign": {"agree": 5, "disagree": 0}, "on_each_pair's_order": {"agree": 10, "disagree": 0}, "mean_difference": -0.17, "mean_absolute_difference_as_percent_of_the_mean_size": 10.5, "mean_absolute_difference_in_changes_between_members_as_percent_of_their_mean_size": 8.2}}}, {"quantity": "the reverse barrier, in eV", "methods_and_checks": [{"for": ["HCl", "HF"], "about": "Plane-wave PAW DFT, with waves that fade out about a cutoff of 510 eV and end at 561, the one k-point (¼, ¼, ¼) and 0.01 eV of Gaussian smearing. A learned potential proposed each route, and r²SCAN and HSE06 each relaxed its ends and its elastic band, unless a member's note says otherwise. The other hybrids are single points on HSE06's path, and the other functionals on r²SCAN's. Each member has its own lowest route, so the partner atoms can differ, as well as what the series changes. A route has a start and an end. Each is this route's own local minimum, with the reactants or the products side by side, and their lowest form can lie well under it. A site alone was relaxed once from the clean stack's structure, with no search for lower forms. Against 10 measured activation energies of H₂'s reaction with dangling bonds and of the H's loss, with zero-point terms, HSE06 was 0.35 eV off on average (16% of their size). That missed our marks, but beat predicting no change between like cases. The others' mean misses were: HISS 0.36 eV (17%), r²SCAN 0.39 eV (18%). At the Si and Ge of a channel, its barriers counted from H₂ in the gas were on average 0.33 eV too low (21%), and its energies to free an H atom 0.48 eV too high (18%). Some of the measured barriers count from H₂ dissolved in the oxide, which could move that first error by 0.1 eV (6%) either way. Those are all in Si, SiGe, SiC or SiO₂, and no other material's, passivant's or step's energy was checked. On SiO₂ on strained Si₀.₅Ge₀.₅(001): The disorder of so small a cell leaves a built-in field of about 0.5 V/nm in the film, in HSE06, which shifts its levels with depth."}, {"for": ["H₂", "H₂O", "NH₃"], "about": "Plane-wave PAW DFT, with waves that fade out about a cutoff of 510 eV and end at 561, the one k-point (¼, ¼, ¼) and 0.01 eV of Gaussian smearing. A learned potential proposed each route, and r²SCAN and HSE06 each relaxed its ends and its elastic band, unless a member's note says otherwise. The other hybrids are single points on HSE06's path, and the other functionals on r²SCAN's. Each member has its own lowest route, so the partner atoms can differ, as well as what the series changes. A route has a start and an end. Each is this route's own local minimum, with the reactants or the products side by side, and their lowest form can lie well under it. Against 10 measured activation energies of H₂'s reaction with dangling bonds and of the H's loss, with zero-point terms, HSE06 was 0.35 eV off on average (16% of their size). That missed our marks, but beat predicting no change between like cases. The others' mean misses were: HISS 0.36 eV (17%), r²SCAN 0.39 eV (18%). At the Si and Ge of a channel, its barriers counted from H₂ in the gas were on average 0.33 eV too low (21%), and its energies to free an H atom 0.48 eV too high (18%). Some of the measured barriers count from H₂ dissolved in the oxide, which could move that first error by 0.1 eV (6%) either way. Those are all in Si, SiGe, SiC or SiO₂, and no other material's, passivant's or step's energy was checked. On SiO₂ on strained Si₀.₅Ge₀.₅(001): The disorder of so small a cell leaves a built-in field of about 0.5 V/nm in the film, in HSE06, which shifts its levels with depth."}], "members": [{"member": "HCl", "note": "In r²SCAN another route's end, with the products placed otherwise, lies 0.11 eV under this one's, so the barrier from there is that much higher.", "HSE06": 2.06, "HISS": 2.24, "r²SCAN": 2.07, "r²SCAN+rVV10": 2.08, "RPBE": 1.86}, {"member": "HF", "note": "In r²SCAN another route's start, with the reactants placed otherwise, lies 0.44 eV under this one's, so the barrier from there is that much higher.", "HSE06": 2.68, "HISS": 2.84, "r²SCAN": 2.63, "r²SCAN+rVV10": 2.61, "RPBE": 2.67}, {"member": "H₂", "note": "In HSE06 and r²SCAN the program warned that an end may lie above its minimum, which would make the barrier from it too low. In r²SCAN the path dips at least 0.06 eV under its end on that side of the top, so the barrier from that dip is higher.", "HSE06": 2.6, "HISS": 2.77, "r²SCAN": 2.56, "r²SCAN+rVV10": 2.55, "RPBE": 2.51}, {"member": "H₂O", "note": "In HSE06 and r²SCAN the program warned that an end may lie above its minimum, which would make the barrier from it too low. In r²SCAN another route's end, with the products placed otherwise, lies 0.13 eV under this one's, so the barrier from there is that much higher.", "HSE06": 1.93, "HISS": 2.11, "r²SCAN": 2.0, "r²SCAN+rVV10": 2.0, "RPBE": 1.81}, {"member": "NH₃", "note": "In HSE06 the program warned that an end may lie above its minimum, which would make the barrier from it too low. In r²SCAN another route's start, with the reactants placed otherwise, lies 0.14 eV under this one's, so the barrier from there is that much higher. In r²SCAN another route's end, with the products placed otherwise, lies 0.14 eV under this one's, so the barrier from there is that much higher.", "HSE06": 1.63, "HISS": 1.81, "r²SCAN": 1.67, "r²SCAN+rVV10": 1.67, "RPBE": 1.51}], "agreement": {"margin": 0.05, "all methods": {"on_each_member's_sign": {"agree": 5, "disagree": 0}, "on_each_pair's_order": {"agree": 9, "disagree": 0, "too_close_to_tell": 1}}, "HISS against HSE06": {"on_each_member's_sign": {"agree": 5, "disagree": 0}, "on_each_pair's_order": {"agree": 10, "disagree": 0}, "mean_difference": 0.174, "mean_absolute_difference_as_percent_of_the_mean_size": 8.0, "mean_absolute_difference_in_changes_between_members_as_percent_of_their_mean_size": 1.8}, "r²SCAN against HSE06": {"on_each_member's_sign": {"agree": 5, "disagree": 0}, "on_each_pair's_order": {"agree": 10, "disagree": 0}, "mean_difference": 0.006, "mean_absolute_difference_as_percent_of_the_mean_size": 1.9, "mean_absolute_difference_in_changes_between_members_as_percent_of_their_mean_size": 11.6}, "r²SCAN+rVV10 against HSE06": {"on_each_member's_sign": {"agree": 5, "disagree": 0}, "on_each_pair's_order": {"agree": 10, "disagree": 0}, "mean_difference": 0.002, "mean_absolute_difference_as_percent_of_the_mean_size": 2.3, "mean_absolute_difference_in_changes_between_members_as_percent_of_their_mean_size": 13.4}, "RPBE against HSE06": {"on_each_member's_sign": {"agree": 5, "disagree": 0}, "on_each_pair's_order": {"agree": 9, "disagree": 0, "too_close_to_tell": 1}, "mean_difference": -0.108, "mean_absolute_difference_as_percent_of_the_mean_size": 5.0, "mean_absolute_difference_in_changes_between_members_as_percent_of_their_mean_size": 14.8}}}, {"quantity": "the reaction energy, in eV", "methods_and_checks": [{"for": ["HCl", "HF"], "about": "Plane-wave PAW DFT, with waves that fade out about a cutoff of 510 eV and end at 561, the one k-point (¼, ¼, ¼) and 0.01 eV of Gaussian smearing. A learned potential proposed each route, and r²SCAN and HSE06 each relaxed its ends and its elastic band, unless a member's note says otherwise. The other hybrids are single points on HSE06's path, and the other functionals on r²SCAN's. Each member has its own lowest route, so the partner atoms can differ, as well as what the series changes. A route has a start and an end. Each is this route's own local minimum, with the reactants or the products side by side, and their lowest form can lie well under it. A site alone was relaxed once from the clean stack's structure, with no search for lower forms. Against 10 measured activation energies of H₂'s reaction with dangling bonds and of the H's loss, with zero-point terms, HSE06 was 0.35 eV off on average (16% of their size). That missed our marks, but beat predicting no change between like cases. The others' mean misses were: HISS 0.36 eV (17%), r²SCAN 0.39 eV (18%). At the Si and Ge of a channel, its barriers counted from H₂ in the gas were on average 0.33 eV too low (21%), and its energies to free an H atom 0.48 eV too high (18%). Some of the measured barriers count from H₂ dissolved in the oxide, which could move that first error by 0.1 eV (6%) either way. Those are all in Si, SiGe, SiC or SiO₂, and no other material's, passivant's or step's energy was checked. On SiO₂ on strained Si₀.₅Ge₀.₅(001): The disorder of so small a cell leaves a built-in field of about 0.5 V/nm in the film, in HSE06, which shifts its levels with depth."}, {"for": ["H₂", "H₂O", "NH₃"], "about": "Plane-wave PAW DFT, with waves that fade out about a cutoff of 510 eV and end at 561, the one k-point (¼, ¼, ¼) and 0.01 eV of Gaussian smearing. A learned potential proposed each route, and r²SCAN and HSE06 each relaxed its ends and its elastic band, unless a member's note says otherwise. The other hybrids are single points on HSE06's path, and the other functionals on r²SCAN's. Each member has its own lowest route, so the partner atoms can differ, as well as what the series changes. A route has a start and an end. Each is this route's own local minimum, with the reactants or the products side by side, and their lowest form can lie well under it. Against 10 measured activation energies of H₂'s reaction with dangling bonds and of the H's loss, with zero-point terms, HSE06 was 0.35 eV off on average (16% of their size). That missed our marks, but beat predicting no change between like cases. The others' mean misses were: HISS 0.36 eV (17%), r²SCAN 0.39 eV (18%). At the Si and Ge of a channel, its barriers counted from H₂ in the gas were on average 0.33 eV too low (21%), and its energies to free an H atom 0.48 eV too high (18%). Some of the measured barriers count from H₂ dissolved in the oxide, which could move that first error by 0.1 eV (6%) either way. Those are all in Si, SiGe, SiC or SiO₂, and no other material's, passivant's or step's energy was checked. On SiO₂ on strained Si₀.₅Ge₀.₅(001): The disorder of so small a cell leaves a built-in field of about 0.5 V/nm in the film, in HSE06, which shifts its levels with depth."}], "members": [{"member": "HCl", "note": "In r²SCAN another route's end, with the products placed otherwise, lies 0.11 eV under this one's, so the barrier from there is that much higher.", "HSE06": -0.39, "HISS": -0.39, "r²SCAN": -0.5, "r²SCAN+rVV10": -0.51, "RPBE": -0.39}, {"member": "HF", "note": "In r²SCAN another route's start, with the reactants placed otherwise, lies 0.44 eV under this one's, so the barrier from there is that much higher.", "HSE06": -1.48, "HISS": -1.55, "r²SCAN": -1.48, "r²SCAN+rVV10": -1.44, "RPBE": -1.61}, {"member": "H₂", "note": "In HSE06 and r²SCAN the program warned that an end may lie above its minimum, which would make the barrier from it too low. In r²SCAN the path dips at least 0.06 eV under its end on that side of the top, so the barrier from that dip is higher.", "HSE06": -0.27, "HISS": -0.25, "r²SCAN": -0.22, "r²SCAN+rVV10": -0.21, "RPBE": -0.33}, {"member": "H₂O", "note": "In HSE06 and r²SCAN the program warned that an end may lie above its minimum, which would make the barrier from it too low. In r²SCAN another route's end, with the products placed otherwise, lies 0.13 eV under this one's, so the barrier from there is that much higher.", "HSE06": -0.38, "HISS": -0.42, "r²SCAN": -0.49, "r²SCAN+rVV10": -0.5, "RPBE": -0.41}, {"member": "NH₃", "note": "In HSE06 the program warned that an end may lie above its minimum, which would make the barrier from it too low. In r²SCAN another route's start, with the reactants placed otherwise, lies 0.14 eV under this one's, so the barrier from there is that much higher. In r²SCAN another route's end, with the products placed otherwise, lies 0.14 eV under this one's, so the barrier from there is that much higher.", "HSE06": -0.24, "HISS": -0.25, "r²SCAN": -0.29, "r²SCAN+rVV10": -0.3, "RPBE": -0.33}], "agreement": {"margin": 0.05, "all methods": {"on_each_member's_sign": {"agree": 5, "disagree": 0}, "on_each_pair's_order": {"agree": 8, "disagree": 0, "too_close_to_tell": 2}}, "HISS against HSE06": {"on_each_member's_sign": {"agree": 5, "disagree": 0}, "on_each_pair's_order": {"agree": 8, "disagree": 0, "too_close_to_tell": 2}, "mean_difference": -0.02, "mean_absolute_difference_as_percent_of_the_mean_size": 5.1, "mean_absolute_difference_in_changes_between_members_as_percent_of_their_mean_size": 8.5}, "r²SCAN against HSE06": {"on_each_member's_sign": {"agree": 5, "disagree": 0}, "on_each_pair's_order": {"agree": 8, "disagree": 0, "too_close_to_tell": 2}, "mean_difference": -0.044, "mean_absolute_difference_as_percent_of_the_mean_size": 11.6, "mean_absolute_difference_in_changes_between_members_as_percent_of_their_mean_size": 16.5}, "r²SCAN+rVV10 against HSE06": {"on_each_member's_sign": {"agree": 5, "disagree": 0}, "on_each_pair's_order": {"agree": 8, "disagree": 0, "too_close_to_tell": 2}, "mean_difference": -0.04, "mean_absolute_difference_as_percent_of_the_mean_size": 14.5, "mean_absolute_difference_in_changes_between_members_as_percent_of_their_mean_size": 20.0}, "RPBE against HSE06": {"on_each_member's_sign": {"agree": 5, "disagree": 0}, "on_each_pair's_order": {"agree": 8, "disagree": 0, "too_close_to_tell": 2}, "mean_difference": -0.062, "mean_absolute_difference_as_percent_of_the_mean_size": 11.2, "mean_absolute_difference_in_changes_between_members_as_percent_of_their_mean_size": 12.3}}}, {"quantity": "the top's height over the separated reactants, with the site neutral, any molecule in the gas and any carrier at the band edge of Si₀.₅Ge₀.₅, in eV", "methods_and_checks": [{"for": ["HCl", "HF"], "about": "Plane-wave PAW DFT, with waves that fade out about a cutoff of 510 eV and end at 561, the one k-point (¼, ¼, ¼) and 0.01 eV of Gaussian smearing. A learned potential proposed each route, and r²SCAN and HSE06 each relaxed its ends and its elastic band, unless a member's note says otherwise. The other hybrids are single points on HSE06's path, and the other functionals on r²SCAN's. Each member has its own lowest route, so the partner atoms can differ, as well as what the series changes. A route has a start and an end. Each is this route's own local minimum, with the reactants or the products side by side, and their lowest form can lie well under it. A site alone was relaxed once from the clean stack's structure, with no search for lower forms. Against 10 measured activation energies of H₂'s reaction with dangling bonds and of the H's loss, with zero-point terms, HSE06 was 0.35 eV off on average (16% of their size). That missed our marks, but beat predicting no change between like cases. The others' mean misses were: HISS 0.36 eV (17%), r²SCAN 0.39 eV (18%). At the Si and Ge of a channel, its barriers counted from H₂ in the gas were on average 0.33 eV too low (21%), and its energies to free an H atom 0.48 eV too high (18%). Some of the measured barriers count from H₂ dissolved in the oxide, which could move that first error by 0.1 eV (6%) either way. Those are all in Si, SiGe, SiC or SiO₂, and no other material's, passivant's or step's energy was checked. On SiO₂ on strained Si₀.₅Ge₀.₅(001): The disorder of so small a cell leaves a built-in field of about 0.5 V/nm in the film, in HSE06, which shifts its levels with depth."}, {"for": ["H₂", "H₂O", "NH₃"], "about": "Plane-wave PAW DFT, with waves that fade out about a cutoff of 510 eV and end at 561, the one k-point (¼, ¼, ¼) and 0.01 eV of Gaussian smearing. A learned potential proposed each route, and r²SCAN and HSE06 each relaxed its ends and its elastic band, unless a member's note says otherwise. The other hybrids are single points on HSE06's path, and the other functionals on r²SCAN's. Each member has its own lowest route, so the partner atoms can differ, as well as what the series changes. A route has a start and an end. Each is this route's own local minimum, with the reactants or the products side by side, and their lowest form can lie well under it. Against 10 measured activation energies of H₂'s reaction with dangling bonds and of the H's loss, with zero-point terms, HSE06 was 0.35 eV off on average (16% of their size). That missed our marks, but beat predicting no change between like cases. The others' mean misses were: HISS 0.36 eV (17%), r²SCAN 0.39 eV (18%). At the Si and Ge of a channel, its barriers counted from H₂ in the gas were on average 0.33 eV too low (21%), and its energies to free an H atom 0.48 eV too high (18%). Some of the measured barriers count from H₂ dissolved in the oxide, which could move that first error by 0.1 eV (6%) either way. Those are all in Si, SiGe, SiC or SiO₂, and no other material's, passivant's or step's energy was checked. On SiO₂ on strained Si₀.₅Ge₀.₅(001): The disorder of so small a cell leaves a built-in field of about 0.5 V/nm in the film, in HSE06, which shifts its levels with depth."}], "members": [{"member": "HCl", "note": "In r²SCAN another route's end, with the products placed otherwise, lies 0.11 eV under this one's, so the barrier from there is that much higher.", "HSE06": 1.78, "HISS": 1.91, "r²SCAN": 1.5, "r²SCAN+rVV10": 1.24, "RPBE": 1.94}, {"member": "HF", "note": "In r²SCAN another route's start, with the reactants placed otherwise, lies 0.44 eV under this one's, so the barrier from there is that much higher.", "HSE06": 1.42, "HISS": 1.49, "r²SCAN": 1.15, "r²SCAN+rVV10": 1.0, "RPBE": 1.61}, {"member": "H₂", "note": "In HSE06 and r²SCAN the program warned that an end may lie above its minimum, which would make the barrier from it too low. In r²SCAN the path dips at least 0.06 eV under its end on that side of the top, so the barrier from that dip is higher.", "HSE06": 2.71, "HISS": 2.85, "r²SCAN": 2.62, "r²SCAN+rVV10": 2.53, "RPBE": 2.81}, {"member": "H₂O", "note": "In HSE06 and r²SCAN the program warned that an end may lie above its minimum, which would make the barrier from it too low. In r²SCAN another route's end, with the products placed otherwise, lies 0.13 eV under this one's, so the barrier from there is that much higher.", "HSE06": 1.43, "HISS": 1.52, "r²SCAN": 1.22, "r²SCAN+rVV10": 1.03, "RPBE": 1.67}, {"member": "NH₃", "note": "In HSE06 the program warned that an end may lie above its minimum, which would make the barrier from it too low. In r²SCAN another route's start, with the reactants placed otherwise, lies 0.14 eV under this one's, so the barrier from there is that much higher. In r²SCAN another route's end, with the products placed otherwise, lies 0.14 eV under this one's, so the barrier from there is that much higher.", "HSE06": 1.61, "HISS": 1.72, "r²SCAN": 1.38, "r²SCAN+rVV10": 1.15, "RPBE": 1.86}], "agreement": {"margin": 0.05, "all methods": {"on_each_member's_sign": {"agree": 5, "disagree": 0}, "on_each_pair's_order": {"agree": 9, "disagree": 0, "too_close_to_tell": 1}}, "HISS against HSE06": {"on_each_member's_sign": {"agree": 5, "disagree": 0}, "on_each_pair's_order": {"agree": 9, "disagree": 0, "too_close_to_tell": 1}, "mean_difference": 0.108, "mean_absolute_difference_as_percent_of_the_mean_size": 6.0, "mean_absolute_difference_in_changes_between_members_as_percent_of_their_mean_size": 6.1}, "r²SCAN against HSE06": {"on_each_member's_sign": {"agree": 5, "disagree": 0}, "on_each_pair's_order": {"agree": 9, "disagree": 0, "too_close_to_tell": 1}, "mean_difference": -0.216, "mean_absolute_difference_as_percent_of_the_mean_size": 12.1, "mean_absolute_difference_in_changes_between_members_as_percent_of_their_mean_size": 15.0}, "r²SCAN+rVV10 against HSE06": {"on_each_member's_sign": {"agree": 5, "disagree": 0}, "on_each_pair's_order": {"agree": 9, "disagree": 0, "too_close_to_tell": 1}, "mean_difference": -0.4, "mean_absolute_difference_as_percent_of_the_mean_size": 22.3, "mean_absolute_difference_in_changes_between_members_as_percent_of_their_mean_size": 26.6}, "RPBE against HSE06": {"on_each_member's_sign": {"agree": 5, "disagree": 0}, "on_each_pair's_order": {"agree": 9, "disagree": 0, "too_close_to_tell": 1}, "mean_difference": 0.188, "mean_absolute_difference_as_percent_of_the_mean_size": 10.5, "mean_absolute_difference_in_changes_between_members_as_percent_of_their_mean_size": 13.0}}}, {"quantity": "the reaction energy between the separated reactants and products, in eV", "methods_and_checks": ["Plane-wave PAW DFT, with waves that fade out about a cutoff of 510 eV and end at 561, the one k-point (¼, ¼, ¼) and 0.01 eV of Gaussian smearing. A learned potential proposed each route, and r²SCAN and HSE06 each relaxed its ends and its elastic band, unless a member's note says otherwise. The other hybrids are single points on HSE06's path, and the other functionals on r²SCAN's. Each member has its own lowest route, so the partner atoms can differ, as well as what the series changes. A route has a start and an end. Each is this route's own local minimum, with the reactants or the products side by side, and their lowest form can lie well under it. A site alone was relaxed once from the clean stack's structure, with no search for lower forms. Against 10 measured activation energies of H₂'s reaction with dangling bonds and of the H's loss, with zero-point terms, HSE06 was 0.35 eV off on average (16% of their size). That missed our marks, but beat predicting no change between like cases. The others' mean misses were: HISS 0.36 eV (17%), r²SCAN 0.39 eV (18%). At the Si and Ge of a channel, its barriers counted from H₂ in the gas were on average 0.33 eV too low (21%), and its energies to free an H atom 0.48 eV too high (18%). Some of the measured barriers count from H₂ dissolved in the oxide, which could move that first error by 0.1 eV (6%) either way. Those are all in Si, SiGe, SiC or SiO₂, and no other material's, passivant's or step's energy was checked. On SiO₂ on strained Si₀.₅Ge₀.₅(001): The disorder of so small a cell leaves a built-in field of about 0.5 V/nm in the film, in HSE06, which shifts its levels with depth."], "members": [{"member": "HCl", "note": "In r²SCAN another route's end, with the products placed otherwise, lies 0.11 eV under this one's, so the barrier from there is that much higher.", "HSE06": -0.67, "HISS": -0.68, "r²SCAN": -0.87, "r²SCAN+rVV10": -1.03, "RPBE": -0.56}, {"member": "HF", "note": "In r²SCAN another route's start, with the reactants placed otherwise, lies 0.44 eV under this one's, so the barrier from there is that much higher.", "HSE06": -1.29, "HISS": -1.37, "r²SCAN": -1.48, "r²SCAN+rVV10": -1.52, "RPBE": -1.2}], "agreement": {"margin": 0.05, "all methods": {"on_each_member's_sign": {"agree": 2, "disagree": 0}, "on_each_pair's_order": {"agree": 1, "disagree": 0}}, "HISS against HSE06": {"on_each_member's_sign": {"agree": 2, "disagree": 0}, "on_each_pair's_order": {"agree": 1, "disagree": 0}, "mean_difference": -0.045, "mean_absolute_difference_as_percent_of_the_mean_size": 4.6, "mean_absolute_difference_in_changes_between_members_as_percent_of_their_mean_size": 11.3}, "r²SCAN against HSE06": {"on_each_member's_sign": {"agree": 2, "disagree": 0}, "on_each_pair's_order": {"agree": 1, "disagree": 0}, "mean_difference": -0.195, "mean_absolute_difference_as_percent_of_the_mean_size": 19.9, "mean_absolute_difference_in_changes_between_members_as_percent_of_their_mean_size": 1.6}, "r²SCAN+rVV10 against HSE06": {"on_each_member's_sign": {"agree": 2, "disagree": 0}, "on_each_pair's_order": {"agree": 1, "disagree": 0}, "mean_difference": -0.295, "mean_absolute_difference_as_percent_of_the_mean_size": 30.1, "mean_absolute_difference_in_changes_between_members_as_percent_of_their_mean_size": 21.0}, "RPBE against HSE06": {"on_each_member's_sign": {"agree": 2, "disagree": 0}, "on_each_pair's_order": {"agree": 1, "disagree": 0}, "mean_difference": 0.1, "mean_absolute_difference_as_percent_of_the_mean_size": 10.2, "mean_absolute_difference_in_changes_between_members_as_percent_of_their_mean_size": 3.2}}}]}